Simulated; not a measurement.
{"formula": "Cu3SbSe3", "space_group": "Pnma", "property": "vacancy", "of": {"defect": "Sb vacancy", "charge": 0, "ends_as": "another defect, in which one Cu atom has left its own site and ends 1.1 Å from the empty one"}, "method": {"name": "r²SCAN supercell, relaxed in a fixed cell", "program": "dft", "known_error": "In 25 pure metals the vacancy's energy was 0.3 eV from the measured one on average and up to 1.1 eV off, and five vacancies other than O's in compounds with a gap were 0.2 to 1.1 eV too low; no alloy or metallic compound was checked, and of magnetic compounds only two oxides, whose O vacancies were 0.3 and 0.9 eV too high."}, "notes": ["It is in a supercell of 84 atoms that repeats every 10.5 Å.", "This functional tends to spread holes that may really be localised, with a distortion and a deep level, and no starting structure was made to localise a single one.", "Only the neutral defect was calculated, though in a crystal with a gap a charged one may cost less.", "The values leave out spin–orbit coupling.", "The remaining notes are on the crystal's structure and ground state.", "r²SCAN puts Cu's and Ag's filled d levels too high, so such a compound's gap is typically 0.6 to 1.1 eV too narrow, and can close."], "caution": "Some of these results are doubtful; see the notes after them.", "structure": {"cell": {"a": 8.017, "b": 10.604, "c": 6.829}, "sites": [["Cu", "4c", 0.209, 0.25, 0.0532], ["Cu", "8d", 0.1034, 0.0508, 0.2269], ["Sb", "4c", 0.2472, 0.25, 0.6165], ["Se", "4c", 0.0089, 0.25, 0.3555], ["Se", "8d", 0.1576, 0.0598, 0.8449]], "relaxed_in": "r²SCAN", "starting_structure": "a measured one from the Crystallography Open Database"}, "values": {"formation_energy_with_its_atom_put_in_its_element_eV": -0.13, "the_same_with_no_atom_moved_eV": 1.07, "element_as": "rhombohedral Sb (space group R-3m)", "change_of_net_moment_muB": null}, "ground_state": {"method": "r²SCAN", "program": "dft", "energy_above_hull_meV_per_atom": 31, "magnetic_order": "none"}, "notes_on_the_results": {"notes": ["Since its energy is below zero, the perfect crystal would give up some Sb to the element.", "Relaxing moves the nearest atoms: 3 Se by 0.05 Å inwards on average; 1 Cu by 0.17 Å inwards. The distances that shorten by 0.4 Å or more, to under 3.6 Å, are 2 Cu–Se from 5.79 to 2.35 Å, 1 Cu–Cu from 6.83 to 2.50 Å, 1 Cu–Sb from 6.77 to 3.22 Å and 1 Cu–Cu from 4.83 to 3.49 Å. One further Cu atom moves by 4.4 Å.", "It has no moment in this cell, where both spins share an odd number of electrons equally, though a lone vacancy would have at least one unpaired. The crystal's gap in r²SCAN is 0.73 eV, and the vacancy leaves 3.0 holes in the valence band or near it. Electrons or holes crowd the band of so small a cell, and an estimate of that, 0.32 eV, has been taken off the energy. Even so, the vacancy's energy can lie 0.5 eV from a lone one's.", "A learned potential (PET-OMat) gave DFT its first guess. It also pushed the atoms around this vacancy to look for other minima, and the lowest that it reached in that way led DFT to a higher form. Four further starting structures for DFT had a new bond between two of the vacancy's anions, or one anion moved into the empty site. Those gave no clearly lower form. The potential also relaxed nearby atoms of other elements into the empty site. Only its lowest result was a further starting structure for DFT, with one Cu moved in from 3.9 Å away, though the nearest Cu lies at 3.0 Å. That led to the lowest form, in which that Cu ends 1.1 Å from the site. No run began with a new bond between the anions around the site that the Cu left, which might lower the form with the moved Cu. A form with the site still empty could persist behind a barrier, which wasn't calculated. Such a search can miss a still lower form. Also relaxed: the same site from its first guess, 0.69 eV higher (its largest move is Cu's 0.35 Å); the same site from a pushed guess, 0.98 eV higher (its largest move is Sb's 2.38 Å and its shortest new contact is Cu–Sb at 2.95 Å). Part of that comparison is only on the relaxation's coarser k-points."]}, "run_times": {"this_property": ["The learned potential PET-OMat, relaxations of a supercell with a vacancy (83 atoms, 1 defect position): 67 s on 16 vCPUs (AMD EPYC).", "r²SCAN relaxation in a fixed cell, 14 runs (83 atoms, 8 k-points): from 86 s (spin-polarised, 2 steps) to 5.1 min (16 steps) on 16 vCPUs (AMD EPYC), summing to 36 min.", "r²SCAN single point, 17 runs: from 19 s (28 atoms, 72 k-points) to 4.3 min (83 atoms, 24 k-points, spin-polarised) on 16 vCPUs (AMD EPYC), summing to 32 min.", "r²SCAN single point (28 atoms, 24 k-points): 39 s on 4 vCPUs (AMD EPYC).", "r²SCAN relaxation in a fixed cell, 2 runs (8 k-points, 6 steps): 2.2 min (83 atoms) and 5.2 min (84 atoms) on 16 vCPUs (Intel Xeon).", "r²SCAN single point, 4 runs (83 atoms, 8 k-points, spin-polarised): 1.9 to 7.7 min each on 16 vCPUs (Intel Xeon), summing to 15 min.", "r²SCAN single point, 2 runs (83 atoms): 6.6 min (8 k-points) and 15 min (24 k-points) on 4 vCPUs (Intel Xeon).", "Together these used 26 vCPU-hours.", "Its runs, timed or not, include those on the perfect crystal, but not any shared ones behind its element's energy.", "Besides those, the learned potential PET-OMat, relaxations with an atom of another element moved into the empty site: 10 min on 16 vCPUs (Intel Xeon), for 64 vacancies at once."]}}